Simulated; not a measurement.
{"formula": "LaMnInSe3", "space_group": "Cmcm", "property": "altermagnetism and spin splitting", "method": {"name": "r²SCAN+rVV10", "program": "dft", "known_error": "Its classing of a given order agreed with a second analysis for all 137 antiferromagnets in our tests, so it is as sure as the calculated order and structure."}, "notes": ["In the calculated order, spins are opposed in all of the Mn–Mn pairs at 4.31 Å and in none at 5.92 Å. The real crystal's pattern can be another.", "The remaining notes are on the crystal's structure and ground state.", "Without a U, the gap in r²SCAN+rVV10 of a compound with moments on an open d shell can be several times too narrow.", "r²SCAN+rVV10 can choose the wrong magnetic order, or give one to a crystal that really has none."], "structure": {"cell": {"a": 4.315, "b": 13.798, "c": 11.635}, "sites": [["La", "4a", 0, 0, 0], ["Mn", "4c", 0, 0.4606, 0.25], ["In", "4c", 0, 0.7517, 0.25], ["Se", "4c", 0, 0.0638, 0.25], ["Se", "8f", 0, 0.3616, 0.0713]], "relaxed_in": "r²SCAN+rVV10", "starting_structure": "a calculated one from the Open Quantum Materials Database"}, "values": {"is_altermagnet": false, "largest_spin_moment_within_a_sphere_μB": 4.13}, "ground_state": {"method": "r²SCAN+rVV10", "program": "dft", "energy_above_hull_meV_per_atom": 118, "magnetic_order": "antiferromagnetic"}, "notes_on_the_results": {"notes": ["It isn't an altermagnet, since a translation takes one spin's atoms to the other's, which makes the two spins' bands the same at every k-point. None of the orders that were searched is one."]}}